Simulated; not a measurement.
{"formula": "Mg2Ag3Ge", "space_group": "P6_3/mmc", "property": "electric field gradients and quadrupole couplings", "method": {"name": "r²SCAN", "program": "dft", "known_error": "In our tests on 74 crystals, 83 quadrupole couplings of various elements lay typically 10% from the measured ones, and within 25% four times in five, though small ones can be far off."}, "notes": ["The gradients are for atoms at rest. Vzz is the tensor's principal value of largest size. A coupling is the size of eQVzz/h, for the isotope's tabulated quadrupole moment Q (Stone, IAEA, INDC(NDS)-0833, 2021)."], "caution": "Some of these results are doubtful; see the notes after them.", "structure": {"cell": {"a": 5.493, "c": 8.51}, "sites": [["Mg", "4f", "1/3", "2/3", 0.0594], ["Ag", "6h", 0.8301, 0.6602, 0.25], ["Ge", "2a", 0, 0, 0]], "relaxed_in": "r²SCAN", "starting_structure": "a guess, made by putting other elements into another crystal's structure, and relaxing or resizing it with learned potentials"}, "values": {"sites": {"Mg": {"Vzz_1e21_V_per_m2": -0.86, "asymmetry": 0.0, "Vzz_axis": "along c (towards a neighbouring Mg)", "isotope": "25Mg", "quadrupole_coupling_size_MHz": 4.14, "highest_NQR_line_MHz": 1.24}, "Ag": {"Vzz_1e21_V_per_m2": -6.02, "asymmetry": 0.18}, "Ge": {"Vzz_1e21_V_per_m2": -5.25, "asymmetry": 0.0, "isotope": "73Ge", "quadrupole_coupling_size_MHz": 24.9, "highest_NQR_line_MHz": 4.14}}}, "ground_state": {"method": "r²SCAN", "program": "dft", "energy_above_hull_meV_per_atom": 99, "magnetic_order": "none"}, "notes_on_the_results": {"notes": ["At Ag and Ge, a coarser mesh of k-points may change the gradient by up to a quarter, or by 0.04 × 10²¹ V/m² where it is small."]}, "run_times": {"this_property": ["r²SCAN single point with electric field gradients (12 atoms, 1,152 k-points): 7 s on 16 vCPUs (AMD EPYC).", "r²SCAN single point with electric field gradients (12 atoms, 486 k-points): 37 s on 4 vCPUs (Intel Xeon).", "Together these used 4.3 vCPU-minutes."]}}